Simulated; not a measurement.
{"step": "SiClF2* → SiClF* + F*", "face": "C54-TiSi₂(131)", "about": "Part of a network of reactions for the thermal atomic layer deposition of TiSi2 on itself. The slab was cut from the crystal at rev-vdW-DF2's lattice (a = 4.805, b = 8.267, c = 8.541 Å), and is 7.5 Å thick, with its lowest 50% of atoms held and Si and Ti outermost. In rev-vdW-DF2 its surface energy is 10% above that of the lowest face that was tried, (111), at chemical potentials midway between those of the film's equilibria with its two neighbouring solids. In rev-vdW-DF2's tests of this slab with Cl, CO and an adatom, a finer k-mesh than the energies' moved an energy of adsorption by up to 0.01 eV (0.8%), a wider cell (where the site was the same) by 0.008 eV (0.5%), and more held layers by 0.01 eV (0.7%), where the percentages are of those energies' mean size. By rev-vdW-DF2's static energies this ending would take up more Si even at the film's Si-poor limit, so a lone fragment here binds to a face that would probably be partly covered. The film is taken to be this form of the crystal, though it may grow in another, or be amorphous.", "method": "Plane-wave PAW DFT in our DFT code. rev-vdW-DF2 made the structures and vibrations, from starts that learned potentials proposed, and r²SCAN+rVV10, optB88-vdW and RPBE are single points on those structures. optB88-vdW is close kin to rev-vdW-DF2, so their agreement shows little, and RPBE has no dispersion, so it binds large fragments too weakly. A star marks what is adsorbed. Each fragment is alone in its cell on a clean face, where a film that grows is crowded and rough. Energies are electronic, with no zero-point energy unless they say so. The slab is Ti24Si48, with its lowest 36 atoms held, in a cell of 1.11 nm² by 25 Å, with a dipole correction. Its k-mesh is 2×2 shifted for structures and 3×3 shifted for energies, which are extrapolated from a Gaussian smearing of 0.2 eV. Each energy had a search for lower electronic states. rev-vdW-DF2's also tested for a magnet, and the other methods have spin only where it found one. Wavenumbers are with the slab held still, so by the reduced mass the stretch of a bond to one of its atoms is too low, by up to about half where that atom is much the lighter. Reactants and products are each at their lowest found, and apart, from runs that aren't among those timed here. Atoms count as bonded within 1.22 times the sum of their covalent radii plus 0.1 Å, and hollows of different stacking aren't told apart.", "search": "The learned potential PET-MAD began 18 scans and 40 guesses with the bonds half made, and refined the lowest, which it also tried at 24 other places. Another learned potential climbed from 32 copies of the lowest tops. DFT tried 2 of the lowest paths, and a lower one may exist. Moves between sites and conformers are taken to be faster than the step. One calculator jumped between all these structures, which is the likely cause of any warning on its trajectory's energy.", "known_errors": ["Against 15 barriers of small molecules on Ru, Rh, Ir and NiAl, derived from measurements (three are those of functionals that match molecular beams, one of them RPBE), the mean absolute error was 0.41 eV (46% of the mean size) in rev-vdW-DF2, 0.50 (55%) in r²SCAN+rVV10, 0.35 (39%) in optB88-vdW and 0.16 (18%) in RPBE. On average rev-vdW-DF2 put the 7 from the gas 0.56 eV (77%) too low, the 5 splittings on the surface 0.29 eV (31%) too low and the 3 recombinations 0.28 eV (22%) too high. In rev-vdW-DF2, 29 differences between them of over 0.2 eV (0.87 on average) were 58% off, and 86% had the right sign. So rev-vdW-DF2 missed our pass mark (0.2 eV and 25%, with differences under 50% off and 85% right in sign). RPBE met it. Trends between faces are barely tested. No measured case had a halogen, a precursor or a large ligand, or was on Mo or a silicide.", "A random 162 steps were searched again on PET-MAD alone, about three times as hard and from another seed. In rev-vdW-DF2 its top was over 0.1 eV lower (about 14% of a typical barrier) in 24, and that much higher in 11. Only 10 of the lower ones were converged saddles that lead to the products, and those were at most 0.5 eV lower.", "As a test of the program alone, VASP made r²SCAN+rVV10 single points on the same structures for 1099 steps of smaller fragments without spin. Its barriers differed from our DFT code's by a mean 0.004 eV (0.6% of their mean size), and by at most 0.03."], "outcome": "The top is a saddle that was converged on DFT's forces, with a negative curvature along its mode. DFT relaxations from its two sides gave the structures before and after it. Those could stop at 0.05 eV/Å, so either may be a shelf and no true minimum.", "top_above_the_reactants_eV": {"rev-vdW-DF2": 0.46, "r²SCAN+rVV10": 0.53, "optB88-vdW": 0.44, "RPBE": 0.4, "range": "0.13 eV, 28% of their mean size (0.09 eV without RPBE)"}, "reaction_energy_eV": {"rev-vdW-DF2": -0.49, "r²SCAN+rVV10": -0.43, "optB88-vdW": -0.5, "RPBE": -0.52, "range": "0.09 eV, 19% of their mean size (0.07 eV without RPBE)", "signs": "agree"}, "rates": {"about": "By transition-state theory, at kT/h over the highest in free energy of the top and the two sides, with no tunnelling, diffusion or count of equivalent paths. Where two fragments meet, a constant is per site, and is to be multiplied by both coverages. The adsorbate's atoms vibrate harmonically on a rigid slab, with imaginary modes and those under 50 cm⁻¹ raised to that, which understates the entropy of what is loosely bound.", "°C": [200, 300, 400], "forward": {"rev-vdW-DF2_zero_point_change_to_the_top_eV": -0.02, "rev-vdW-DF2_prefactor_over_the_top_at_300_°C_per_s": "2.8e+12", "log10_rate_constant_per_s": {"rev-vdW-DF2": [7.8, 8.6, 9.2], "r²SCAN+rVV10": [7.0, 8.0, 8.6], "optB88-vdW": [7.9, 8.7, 9.3], "RPBE": [8.4, 9.1, 9.6], "range": [1.4, 1.1, 1.0], "range_without_RPBE": [0.9, 0.7, 0.7]}}, "backward": {"rev-vdW-DF2_zero_point_change_to_the_top_eV": -0.01, "rev-vdW-DF2_prefactor_over_the_top_at_300_°C_per_s": "2.6e+12", "log10_rate_constant_per_s": {"rev-vdW-DF2": [2.4, 4.2, 5.4], "r²SCAN+rVV10": [2.2, 4.0, 5.3], "optB88-vdW": [2.5, 4.2, 5.4], "RPBE": [2.7, 4.4, 5.6], "range": [0.5, 0.4, 0.3], "range_without_RPBE": [0.3, 0.2, 0.1]}}}, "in_rev-vdW-DF2": {"apart": {"SiClF2*": "F to 1 Ti; Si to 3 Si and 2 Ti; Cl to 1 Ti", "F*": "F to 1 Ti", "SiClF*": "F to 1 Ti; Si to 3 Si and 2 Ti; Cl to 1 Ti"}, "along_the_path": {"before": {"eV_against_the_top_on_the_structures_mesh": -0.11, "parting_F1–Si2_Å": 1.77, "bonded": "F to 1 Ti (×2); Si to 3 Si and 2 Ti"}, "top": {"eV_against_the_top_on_the_structures_mesh": 0.0, "parting_F1–Si2_Å": 2.17, "bonded": "F to 1 Ti (×2); Si to 3 Si and 2 Ti"}, "after": {"eV_against_the_top_on_the_structures_mesh": -0.33, "parting_F1–Si2_Å": 3.22, "bonded": "F to 1 Ti (×2); Si to 3 Si and 2 Ti"}}, "at_the_top": {"bonds_to_the_slab_Å": {"F1–Ti(s)": [1.92], "Si2–Si(s)": [2.4, 2.56, 2.58], "Si2–Ti(s)": [2.78, 2.89], "F3–Ti(s)": [2.18]}, "own_bonds_Å": {"F1–Si2": 2.17, "Si2–F3": 1.76, "Si2–Cl4": 2.09}, "bader_charge_e": -0.81, "bader_charges_e": {"F1": -0.73, "Si2": 1.48, "F3": -0.85, "Cl4": -0.71}, "work_function_eV": {"clean": 4.38, "with_it": 5.06}, "d_band_centre_of_the_bonded_atoms_when_clean_eV": 0.95, "largest_move_of_a_slab_atom_Å": 0.2, "wavenumbers_cm-1": "169i 70 97 128 144 196 216 253 302 461 503 524", "structure_Å": "F1 0.00 0.00 1.92; Si2 0.54 1.98 1.23; F3 2.16 2.06 1.91; Cl4 -0.45 2.61 2.95; Ti(s) -0.48 -0.34 0.09; Si(s) 1.63 0.77 -0.74; Si(s) -1.29 1.99 -0.59; Si(s) 0.50 3.99 -0.09; Ti(s) 3.06 2.77 0.05"}}, "run_times": ["a search for a fragment's poses with the learned potential PET-MAD (76 atoms): 427 s on 16 vCPUs (AMD EPYC).", "a search for a step's saddles with the learned potential PET-MAD (76 atoms): 357 s on 16 vCPUs (Intel Xeon).", "rev-vdW-DF2 search for a saddle and its ends in our DFT code, with the learned potential PET-MAD choosing the steps (76 atoms): 609 s on 16 vCPUs (AMD EPYC).", "rev-vdW-DF2 relaxation of a slab in our DFT code (72 atoms): 31 s on 16 vCPUs (AMD EPYC).", "rev-vdW-DF2 single point on a slab in our DFT code, with a search for lower electronic states, 3 runs (72 to 76 atoms): 14 to 344 s each on 16 vCPUs (AMD EPYC).", "r²SCAN+rVV10 single point on a slab in our DFT code, with a search for lower electronic states, 2 runs (72 to 76 atoms): 88 to 104 s each on 16 vCPUs (AMD EPYC).", "optB88-vdW single point on a slab in our DFT code, with a search for lower electronic states, 2 runs (72 to 76 atoms): 29 to 31 s each on 16 vCPUs (AMD EPYC).", "RPBE single point on a slab in our DFT code, with a search for lower electronic states, 2 runs (72 to 76 atoms): 36 to 40 s each on 16 vCPUs (AMD EPYC, Intel Xeon).", "searches for saddles and their ends with a learned potential, and not DFT (76 atoms): 23 s on one shared H100.", "rev-vdW-DF2 force constants of an adsorbate by finite differences in our DFT code (76 atoms): 435 s on 16 vCPUs (Intel Xeon)."]}